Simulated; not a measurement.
{"formula": "Ca2SiO4", "space_group": "Pnma", "property": "large polarons", "method": {"name": "r²SCAN, by Fröhlich's model and Feynman's solution of it, from the band masses, the Born charges and the vibrations at Γ", "program": "dft", "known_error": "In our tests on six simple semiconductors and halides, the electrons' coupling lay within 20% of the value that follows from measurements in five (listed by Devreese, arXiv:cond-mat/0004497) and was half of it in CuCl (whose measured phonon we took from memory), and holes, edges of d or f bands and compounds of Pb, Bi or Po weren't tested."}, "notes": ["The remaining notes are on the crystal's structure and ground state.", "A crystal with this formula and space group has been made, but this one began from another, predicted structure, and needn't have the same arrangement of atoms.", "The gap in r²SCAN is typically 20 to 30% too narrow, by our tests."], "caution": "Some of these results are doubtful; see the notes after them.", "structure": {"cell": {"a": 9.698, "b": 7.015, "c": 5.345}, "sites": [["Ca", "4a", 0, 0, 0], ["Ca", "4c", 0.151, 0.25, 0.4904], ["Si", "4c", 0.3211, 0.25, 0.9917], ["O", "4c", 0.1527, 0.25, 0.9492], ["O", "4c", 0.3653, 0.25, 0.2892], ["O", "8d", 0.1181, 0.5609, 0.356]], "relaxed_in": "r²SCAN", "starting_structure": "a calculated one from the Materials Project"}, "values": {"electron_frohlich_coupling": null, "electron_polaron_binding_meV": null, "electron_polaron_mass_m_e": null, "hole_frohlich_coupling": null, "hole_polaron_binding_meV": null, "hole_polaron_mass_m_e": null, "mean_longitudinal_polar_phonon_meV": null}, "ground_state": {"method": "r²SCAN", "program": "dft", "energy_above_hull_meV_per_atom": 40, "magnetic_order": "none"}, "notes_on_the_results": {"notes": ["A vibration at Γ is too near zero to tell whether the crystal would distort. It lies at 30i cm⁻¹, and its kinetic energy is 64% O and 29% Ca. The model can't be solved with that vibration. ε∞, which doesn't depend on the vibrations, is 2.99.", "The remaining notes are on the crystal's structure and ground state.", "The crystal lies 40 meV per atom above another structure of this formula, a measured one (COD 9014595) in space group Pnma too but with its atoms arranged differently."]}, "run_times": {"this_property": ["r²SCAN DFPT Γ-point phonons, permittivity and Born charges with their ground state (28 atoms, 36 k-points, further k-points of its own for the field's response): 1.8 min on 16 vCPUs (Intel Xeon).", "r²SCAN single point with band energies (28 atoms, 36 k-points, bands at 56 k-points): 14 s on 16 vCPUs (Intel Xeon).", "Together these used 33 vCPU-minutes."]}}